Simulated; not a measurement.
{"formula": "RbNa2TmF6", "space_group": "R3", "property": "point defect", "of": {"defect": "interstitial F"}, "method": {"name": "r²SCAN supercell at one k-point, searched from several starting structures in PBEsol, relaxed in VASP, given its energies by single points in our DFT code, corrected for its size, and set against HSE06's band edges", "program": "VASP 6.6.1 for the supercells' structures, with our DFT code for their energies, our DFT code for the band edges and the permittivity, and pydefect 0.10.1 for the correction", "known_error": "This sort of defect wasn't checked systematically, but donors' levels deeper than 0.1 eV were 0.4 eV from measured ones on average, and anion vacancies' 0.6 eV; formation energies were 0.5 eV off for Schottky and Frenkel pairs, nearly all in halides, and a like calculation of neutral oxygen vacancies was 0.8 eV off. All those tests but the oxygen vacancies' had VASP's energies for the supercells, and not our DFT code's. The cells weren't relaxed again in our DFT code, which would usually change the energies only slightly. A capture's relaxation and emission peak are more sensitive to that."}, "notes": ["Charges from +1 to −1 were calculated, in a supercell of 60 atoms whose images lie 10.5 Å apart. There, at one mean-value k-point, away from Γ, VASP relaxed eleven defect structures with PBEsol, and then, with r²SCAN, the best at each charge that the defect held. A relaxation stops, often at its first step in the second functional, once it is predicted to gain under 4 meV more in the first or 8 meV in the second, and that gain is counted. One that runs out of steps may have up to 50 meV left. The size correction (after Kumagai and Oba) uses a static permittivity of 4.9 to 5.9 by axis.", "Aligned by the mean electrostatic potential, HSE06's valence-band top lies 1.05 eV below r²SCAN's, and its conduction-band bottom 0.28 eV above r²SCAN's, whose gap is 7.19 eV with the supercell's settings. The 4f electrons of Tm are held in the core, so any band edge, level or trapping that they would bring is left out. Unless it is said below, a deep level stays put while those edges move, so its depth changes by that edge's shift.", "The remaining notes are on the crystal's structure and ground state.", "Tm is calculated as trivalent, with its 4f electrons held in the core, so their moment and levels are left out. Its PAW file is pslibrary's, regenerated with an added f projector that was set by agreement with VASP.", "Tm's empty 4f level may really lie below the conduction band, and narrow the gap.", "The gap in r²SCAN is usually too narrow, unless a real 4f level lies inside it."], "caution": "Some of these results are doubtful; see the notes after them.", "values": {"host_band_gap_eV": 8.53, "stable_charges": [1, 0, -1], "transition_levels": [{"charges": "+1/0", "above_valence_band_eV": 0.51, "below_conduction_band_eV": 8.02}, {"charges": "0/-1", "above_valence_band_eV": 2.31, "below_conduction_band_eV": 6.21}], "formation_energy_with_fermi_level_at_valence_band_top_eV": {"+1": 0.63, "0": 1.14, "-1": 3.45}, "formation_energy_with_fermi_level_in_mid_gap_eV": -0.81, "growth_for_these_energies": {"favours_the_defect": "most", "chemical_potentials_from_elements_at_0_K_eV": {"F": -1.09}, "in_equilibrium_with": ["the phases into which the crystal would decompose, in its place", "F₂ gas at 1000 K and 1 bar"]}, "opposite_growth": {"chemical_potentials_from_elements_at_0_K_eV": {"F": -5.9}, "in_equilibrium_with": ["the phases into which the crystal would decompose, in its place", "elemental Na", "solid NaF from the Materials Project"], "adds_to_formation_energy_eV": 4.81}, "unpaired_electrons": {"+1": 0, "0": 1, "-1": 0}, "capture_of_a_carrier": {"charge_before": 0, "captures": "electron", "zero_phonon_line_eV": 6.21, "relaxation_energy_eV": null, "mean_phonon_energy_meV": null, "huang_rhys_factor": null, "classical_barrier_to_nonradiative_capture_eV": null, "emission_peak_if_radiative_eV": null, "emission_width_at_300_K_eV": null}}, "structure": {"cell": {"a": 5.939, "c": 15.835}, "sites": [["Rb", "3a", 0, 0, 0], ["Na", "3a", 0, 0, 0.2176], ["Na", "3a", 0, 0, 0.7309], ["Tm", "3a", 0, 0, 0.5267], ["F", "9b", 0.0112, 0.3436, 0.1335], ["F", "9b", 0.1182, 0.7482, 0.2845]], "relaxed_in": "r²SCAN", "starting_structure": "a calculated one from the Alexandria database"}, "ground_state": {"method": "r²SCAN", "program": "our DFT code", "energy_above_hull_meV_per_atom": 58, "magnetic_order_without_4f_moments": "none"}, "notes_on_the_results": {"notes": ["The formation energies and levels are from single points in our DFT code with r²SCAN, at the same k-point, on the structures that VASP relaxed: the perfect cell's and the defect's at charges of +1, 0 and −1. The elements' energies are our DFT code's too, as the chemical potentials are. The structures, the spins, the orbitals that decide which states count and the relaxation that follows a capture are VASP's. So are r²SCAN's own gap and band edges above, and the energy by which the perfect crystal traps a carrier, which therefore compares only roughly with the energies here. Our DFT code holds the 4f electrons of Tm in the core too, with an f projector that was set by agreement with VASP.", "At a charge of −1, it has 1 Tm at 2.17 Å, 2 Na at 2.20 to 2.23 Å, 2 F at 2.57 to 2.62 Å and 1 Rb at 2.93 Å, and one F atom has moved 0.9 Å away from it. At a charge of 0, with one unpaired electron and 91% of the atoms' spin on two F, it has 1 F at 1.98 Å, 1 Na at 2.22 Å and 1 Tm at 2.29 Å, and one F atom has moved 0.8 Å away from it. At a charge of +1, it has 2 F at 1.68 to 1.79 Å.", "These energies put the crystal 58 meV per atom above its competing phases of other formulas, so it is taken as level with them, which narrows the chemical potentials' range or fixes them. From its element at 0 K, whatever else that would form, it costs 1.09 eV less.", "At a charge of 0 the defect can capture an electron from the conduction-band bottom, which frees 6.21 eV. The energy that the atoms then give to phonons is too sensitive to the small forces that were left on the initial structure, so it isn't given, and nor is what follows from it. Any error in HSE06's gap passes into these energies.", "F₂ is taken as no richer than at 1000 K and 1 bar, and all else is at 0 K. With the Fermi level less than 5.08 eV below the conduction-band bottom its energy is below zero, so it would form until it had pushed the Fermi level back. No growth is in equilibrium with so unstable a crystal. Its own atoms' chemical potentials are on average 0.06 eV higher than those that are used, and one element's may be many times that, which would shift the formation energies, but not the levels.", "The level (+1/0) lies inside r²SCAN's own valence band, and would leave the gap if it moved with that edge to HSE06's. By this method, the last hole at a charge of +1 is bound hardly more deeply, if at all, than one that traps itself in the perfect crystal, which gains 1.99 eV with its self-interaction avoided. So it may belong or pass to the host, and that charge may not be stable. Each charge's spin was chosen at a k-point that splits degenerate levels, and in PBEsol unless another came close there, so a higher one may be the true one. Only its likeliest places were calculated, so a lower one may have been missed. Only the nearest neighbours are listed, so longer bonds may be left out. HSE06 often makes so wide a gap too narrow, by a few tenths of an eV or, in the widest, by over 2 eV, so levels may lie further from one edge or both than is given, and one just inside the true gap may be missed. The edges' error also passes into the formation energies of charged states, and of those with a shallow or localised carrier."]}, "run_times": {"this_property": ["Our DFT code, r²SCAN single point (10 atoms, 4×4×4 k-mesh): 9 s on 4 vCPUs (Intel Xeon).", "Our DFT code, HSE06 single point with band energies (10 atoms, 50 k-points, bands at 1 k-point): 34 s on 16 vCPUs (Intel Xeon).", "Our DFT code, r²SCAN single point with band energies (10 atoms, 5×5×5 k-mesh, bands at 4 k-points): 14 s on 4 vCPUs (Intel Xeon).", "Our DFT code, r²SCAN DFPT Γ-point phonons, permittivity and Born charges with their ground state (10 atoms, 4×4×4 k-mesh): 2.7 min on 16 vCPUs (Intel Xeon).", "pydefect, finite-size charge corrections, 14 runs: 2 to 3 s each on 4 vCPUs (Intel Xeon), summing to 29 s.", "Our DFT code, r²SCAN single point, 4 runs (1 k-point): from 18 s (61 atoms, charged cell) to 30 s (61 atoms, spin-polarised) on 16 vCPUs (Intel Xeon), summing to 87 s.", "Its runs, timed or not, include those on the perfect crystal, and any on an element, but not those behind its hull of competing phases."]}}